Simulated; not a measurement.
{"series": "Core levels after a step on α-cristobalite SiO₂(101) with 4.9 single silanols per nm²: first a precursor of Al binds at O–H and loses Me as CH₄; and in this step an H atom takes the grafted group's Me, as CH₄", "what_changes": "the rest of the precursor", "about": "These values are gathered from the members' own records, and the series may have further members that aren't given here. A pair of members is compared in the methods that have both. The methods disagree on it if two put it in opposite orders, each by more than any stated margin, and it's otherwise too close to tell if one is within that margin. Signs are counted likewise. A percentage is null where the mean size is within the margin. Agreement between methods doesn't show that they're right.", "quantities": [{"quantity": "Al 2p3/2 binding energy from the clean face's vacuum level, in eV", "methods_and_checks": ["Plane-wave PAW DFT in VASP 6.6.1, as the difference of total energies with and without a core hole, corrected on a surface for the hole's periodic images. Each functional takes the same structure, which r²SCAN+rVV10 in our DFT code relaxed, mostly from a learned potential's proposal. Each element's binding energies are tied to one measured line, so the functionals' agreement on their size shows little, and it's their changes between members that test them. The runs have a frozen core, and on our test molecules r²SCAN's 2p shifts of Al, Si, P and S were on average 6 to 7% larger than all-electron PySCF's, by up to 0.6 eV, and some metals' were off by as large a share or more. A small shift whose initial- and final-state parts nearly cancel can be off by a larger one. A member with unlike atoms of an element gives the sort that its note names. Unless the quantity names an element, that atom can be of another element from one member to the next, as the one that binds comes first. Outside metals each face has its own zero, its vacuum level, so a change of binding energy between faces includes that of their potentials, and spectra wouldn't show it as it stands. Members can differ in their site and coverage, and their own records have the known errors."], "members": [{"member": "AlMe₂(OiPr) monomer", "note": "2p3/2 of Al in C3H7AlO, bonded to O, and to 2 O of the surface; its sort is unchecked against measurements", "r²SCAN": 80.02, "HSE06": 80.03, "PBEsol": 79.92}, {"member": "AlMe₃ monomer", "note": "2p3/2 of Al in CH3Al, bonded to C, and to 2 O of the surface; its sort is unchecked against measurements", "r²SCAN": 79.48, "HSE06": 79.47, "PBEsol": 79.44}], "agreement": {"margin": 0.1, "all methods": {"on_each_member's_sign": {"agree": 2, "disagree": 0}, "on_each_pair's_order": {"agree": 1, "disagree": 0}}, "HSE06 against r²SCAN": {"on_each_member's_sign": {"agree": 2, "disagree": 0}, "on_each_pair's_order": {"agree": 1, "disagree": 0}, "mean_difference": 0.0, "mean_absolute_difference_as_percent_of_the_mean_size": 0.0, "mean_absolute_difference_in_changes_between_members_as_percent_of_their_mean_size": 3.7}, "PBEsol against r²SCAN": {"on_each_member's_sign": {"agree": 2, "disagree": 0}, "on_each_pair's_order": {"agree": 1, "disagree": 0}, "mean_difference": -0.07, "mean_absolute_difference_as_percent_of_the_mean_size": 0.1, "mean_absolute_difference_in_changes_between_members_as_percent_of_their_mean_size": 11.1}}}, {"quantity": "C 1s binding energy from the clean face's vacuum level, in eV", "methods_and_checks": ["Plane-wave PAW DFT in VASP 6.6.1, as the difference of total energies with and without a core hole, corrected on a surface for the hole's periodic images. Each functional takes the same structure, which r²SCAN+rVV10 in our DFT code relaxed, mostly from a learned potential's proposal. Each element's binding energies are tied to one measured line, so the functionals' agreement on their size shows little, and it's their changes between members that test them. The runs have a frozen core, and on our test molecules r²SCAN's 2p shifts of Al, Si, P and S were on average 6 to 7% larger than all-electron PySCF's, by up to 0.6 eV, and some metals' were off by as large a share or more. A small shift whose initial- and final-state parts nearly cancel can be off by a larger one. A member with unlike atoms of an element gives the sort that its note names. Unless the quantity names an element, that atom can be of another element from one member to the next, as the one that binds comes first. Outside metals each face has its own zero, its vacuum level, so a change of binding energy between faces includes that of their potentials, and spectra wouldn't show it as it stands. Members can differ in their site and coverage, and their own records have the known errors."], "members": [{"member": "AlMe₂(OiPr) monomer", "note": "1s of C in C3H7AlO, bonded to H, O and 2 C; its sort is unchecked against measurements", "r²SCAN": 291.75, "HSE06": 291.81, "PBEsol": 291.78}, {"member": "AlMe₃ monomer", "note": "1s of C in CH3Al, bonded to 3 H and Al; its sort is unchecked against measurements", "r²SCAN": 289.09, "HSE06": 289.13, "PBEsol": 289.21}], "agreement": {"margin": 0.1, "all methods": {"on_each_member's_sign": {"agree": 2, "disagree": 0}, "on_each_pair's_order": {"agree": 1, "disagree": 0}}, "HSE06 against r²SCAN": {"on_each_member's_sign": {"agree": 2, "disagree": 0}, "on_each_pair's_order": {"agree": 1, "disagree": 0}, "mean_difference": 0.05, "mean_absolute_difference_as_percent_of_the_mean_size": 0.0, "mean_absolute_difference_in_changes_between_members_as_percent_of_their_mean_size": 0.8}, "PBEsol against r²SCAN": {"on_each_member's_sign": {"agree": 2, "disagree": 0}, "on_each_pair's_order": {"agree": 1, "disagree": 0}, "mean_difference": 0.075, "mean_absolute_difference_as_percent_of_the_mean_size": 0.0, "mean_absolute_difference_in_changes_between_members_as_percent_of_their_mean_size": 3.4}}}, {"quantity": "shift from the substrate's own line, of a surface atom that the species has changed, in eV", "methods_and_checks": ["Plane-wave PAW DFT in VASP 6.6.1, as the difference of total energies with and without a core hole, corrected on a surface for the hole's periodic images. Each functional takes the same structure, which r²SCAN+rVV10 in our DFT code relaxed, mostly from a learned potential's proposal. Each element's binding energies are tied to one measured line, so the functionals' agreement on their size shows little, and it's their changes between members that test them. The runs have a frozen core, and on our test molecules r²SCAN's 2p shifts of Al, Si, P and S were on average 6 to 7% larger than all-electron PySCF's, by up to 0.6 eV, and some metals' were off by as large a share or more. A small shift whose initial- and final-state parts nearly cancel can be off by a larger one. A member with unlike atoms of an element gives the sort that its note names. Unless the quantity names an element, that atom can be of another element from one member to the next, as the one that binds comes first. Outside metals each face has its own zero, its vacuum level, so a change of binding energy between faces includes that of their potentials, and spectra wouldn't show it as it stands. Members can differ in their site and coverage, and their own records have the known errors."], "members": [{"member": "AlMe₂(OiPr) monomer", "note": "1s of surface O bonded to Si, and to Al of the species; its sort is unchecked against measurements", "r²SCAN": -1.2, "HSE06": -1.22, "PBEsol": -1.12}, {"member": "AlMe₃ monomer", "note": "1s of surface O bonded to Si, and to Al of the species; its sort is unchecked against measurements", "r²SCAN": -1.36, "HSE06": -1.39, "PBEsol": -1.28}], "agreement": {"margin": 0.1, "all methods": {"on_each_member's_sign": {"agree": 2, "disagree": 0}, "on_each_pair's_order": {"agree": 1, "disagree": 0}}, "HSE06 against r²SCAN": {"on_each_member's_sign": {"agree": 2, "disagree": 0}, "on_each_pair's_order": {"agree": 1, "disagree": 0}, "mean_difference": -0.025, "mean_absolute_difference_as_percent_of_the_mean_size": 2.0, "mean_absolute_difference_in_changes_between_members_as_percent_of_their_mean_size": 6.2}, "PBEsol against r²SCAN": {"on_each_member's_sign": {"agree": 2, "disagree": 0}, "on_each_pair's_order": {"agree": 1, "disagree": 0}, "mean_difference": 0.08, "mean_absolute_difference_as_percent_of_the_mean_size": 6.2, "mean_absolute_difference_in_changes_between_members_as_percent_of_their_mean_size": 0.0}}}]}